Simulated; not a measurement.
{"formula": "Cu12Zn3Si", "space_group": "P4/mmm", "property": "electric field gradients and quadrupole couplings", "method": {"name": "r²SCAN", "program": "dft", "known_error": "In our tests on 74 crystals, 83 quadrupole couplings of various elements lay typically 10% from the measured ones, and within 25% four times in five, though small ones can be far off."}, "notes": ["The gradients are for atoms at rest. Vzz is the tensor's principal value of largest size. A coupling is the size of eQVzz/h, for the isotope's tabulated quadrupole moment Q (Stone, IAEA, INDC(NDS)-0833, 2021). A site's number counts its element's sites in the structure's order."], "caution": "Some of these results are doubtful; see the notes after them.", "values": {"sites": {"Cu1": {"Vzz_1e21_V_per_m2": -1.75, "asymmetry": 0.0, "Vzz_axis": "along c", "isotope": "63Cu", "quadrupole_coupling_size_MHz": 9.28, "highest_NQR_line_MHz": 4.64}, "Cu2": {"Vzz_1e21_V_per_m2": -2.66, "asymmetry": 0.0, "Vzz_axis": "along c", "isotope": "63Cu", "quadrupole_coupling_size_MHz": 14.1, "highest_NQR_line_MHz": 7.07}, "Cu3": {"Vzz_1e21_V_per_m2": -1.82, "asymmetry": 0.0, "Vzz_axis": "along c", "isotope": "63Cu", "quadrupole_coupling_size_MHz": 9.69, "highest_NQR_line_MHz": 4.84}, "Cu4": {"Vzz_1e21_V_per_m2": -1.97, "asymmetry": 0.02, "Vzz_axis": "at right angles to c", "isotope": "63Cu", "quadrupole_coupling_size_MHz": 10.5, "highest_NQR_line_MHz": 5.24}, "Cu5": {"Vzz_1e21_V_per_m2": -2.77, "asymmetry": 0.05, "Vzz_axis": "at right angles to c", "isotope": "63Cu", "quadrupole_coupling_size_MHz": 14.7, "highest_NQR_line_MHz": 7.37}, "Zn1": {"Vzz_1e21_V_per_m2": null}, "Zn2": {"Vzz_1e21_V_per_m2": 0.65, "asymmetry": 0.0, "isotope": "67Zn", "quadrupole_coupling_size_MHz": 1.91, "highest_NQR_line_MHz": 0.574}, "Si": {"Vzz_1e21_V_per_m2": 0.08, "asymmetry": 0.0}}}, "structure": {"cell": {"a": 3.629, "c": 14.374}, "sites": [["Cu", "1a", 0, 0, 0], ["Cu", "1b", 0, 0, 0.5], ["Cu", "2g", 0, 0, 0.2519], ["Cu", "4i", 0, 0.5, 0.1258], ["Cu", "4i", 0, 0.5, 0.3789], ["Zn", "1c", 0.5, 0.5, 0], ["Zn", "2h", 0.5, 0.5, 0.2513], ["Si", "1d", 0.5, 0.5, 0.5]], "relaxed_in": "r²SCAN", "starting_structure": "a calculated one from the Alexandria database"}, "ground_state": {"method": "r²SCAN", "program": "dft", "energy_above_hull_meV_per_atom": 9, "magnetic_order": "none"}, "notes_on_the_results": {"notes": ["In 10²¹ V/m², Vzz comes out as +0.23 (asymmetry 0.00) at Zn1. That isn't given as a value, since it changes much with the k-points.", "At Cu3, a coarser mesh of k-points changes the gradient by 6%.", "By Löwdin's projections, Cu2's d orbitals hold 9.74 electrons, and dxy + dx²−y² − (dxz + dyz)/2 − dz² is −0.05, with z along the axis of Vzz; Cu4's d orbitals hold 9.81 electrons, and dxy + dx²−y² − (dxz + dyz)/2 − dz² is 0.00, with z along the axis of Vzz; Cu5's d orbitals hold 9.77 electrons, and dxy + dx²−y² − (dxz + dyz)/2 − dz² is −0.03, with z along the axis of Vzz. These counts move charge from anions to cations, so they compare only between sites with like neighbours, and to about 0.03 electron. A positive imbalance makes Vzz more positive, but uneven p orbitals, which aren't counted, often outweigh it.", "At Zn2 and Si, a coarser mesh of k-points may change the gradient by up to a quarter, or by 0.04 × 10²¹ V/m² where it is small."]}, "run_times": {"this_property": ["r²SCAN single point with electric field gradients (16 atoms, 972 k-points): 26 s on 16 vCPUs (AMD EPYC).", "r²SCAN single point with electric field gradients (16 atoms, 484 k-points): 42 s on 4 vCPUs (AMD EPYC).", "r²SCAN single point (16 atoms, 1,176 k-points): 31 s on 16 vCPUs (AMD EPYC).", "Together these used 18 vCPU-minutes."]}}